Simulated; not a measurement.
{"property": "core-level binding energies and their shifts (XPS)", "surface": "Ru(0001), with a quarter layer of O in hcp hollows (2×2)", "species": "HCHO (formaldehyde), adsorbed whole. Its C is bonded to 1 Ru of the surface; its O is bonded to 2 Ru of the surface.", "structure_from": "r²SCAN+rVV10 in our DFT code relaxed it, after a search with a learned potential. It's the lowest structure found in which the adsorbate stays whole, and its reactions, which may lead lower, weren't searched for. In that functional it lies at -1.39 eV from the clean slab and the free adsorbate.", "series": ["Core levels after adsorption of aldehydes and ketones on Ru(0001), with a quarter layer of O in hcp hollows (2×2), changing the groups on the carbonyl", "Core levels after adsorption of HCHO on the metals, nitrides and oxides that meet in selective deposition, changing the surface", "Core levels after adsorption of HCHO on Ru(0001), changing how the surface is ended"], "slab": "The slab was cut from the bulk crystal, with 4 atomic layers. The lowest 2 are held at the bulk's places. Here its cell has 64 Ru, 5 O, C and 2 H in all, on 1.01 nm², which makes 0.99 of the added species per nm².", "definition": "A binding energy is the energy that takes one electron out of that atom's core shell, with the other electrons relaxed and the nuclei held, as in the main line of an X-ray photoelectron spectrum (XPS). It counts from the Fermi level. For a shift from a gas, the clean face's work function is added. A shift is this line less the other, so that a positive one is a higher binding energy. Its initial-state part is the change in the depth of the shell's Kohn–Sham level without a hole, and its final-state part is the rest, which is negative where the hole is better screened. Satellites, multiplets and vibrations are left out.", "method": "Plane-wave PAW DFT in VASP 6.6.1, in r²SCAN, RPBE and PBEsol, all on that one structure, with a cutoff of 450 eV, real-space projectors, Gaussian smearing of 0.15 eV, a shifted 3×3 mesh, and the Coulomb kernel cut off across the vacuum. The PAW files are Ru, O, C and H. Each energy is the difference of two self-consistent total energies, with and without the hole (ΔSCF). The hole is spherical and has no spin, and the rest of the core is frozen. The runs have no spin. The electron goes to the Fermi level. Our own classical correction, for a charge and its mirror image with the calculated dipole, takes out the repulsion of the hole's periodic images. Charges are Bader's, from critic2, and count the hole's own. They're only a rough guide to a shift, since a hole makes its atom's basin swell, and the border between two atoms of one element moves easily. So a species' gain of Bader electrons overstates what the hole draws from the slab, most of all where its atom is bonded to the surface. A bond here is a distance within about 0.4 Å of the sum of two covalent radii.", "scale": "The calculation gives only differences, so each functional is made to match one measured line of each element, which no shift depends on: O 1s at 539.9 eV in H2O gas (as given by Ozaki et al., 2016); C 1s at 290.84 eV in CH4 gas (as given by Wang and Chong, 2025); Ru 3d5/2 at 280 eV from the Fermi level in ruthenium (as given by the X-Ray Data Booklet).", "known_errors": "Our lab check was on faces of metals, clean and with atoms or small molecules. r²SCAN missed 19 measured shifts of the substrate's own top atoms by 0.07 eV on average, or 20% of their mean size (RPBE by 0.06 eV and PBEsol by 0.06 eV), and by 0.1 at most, and had the right sign in 15 of the 15 of 0.2 eV or more. It missed 34 binding energies by 0.20 eV on average, or 0.05% (RPBE by 0.26 eV and PBEsol by 0.27 eV), and by 0.7 at most. In a change of those from one species or surface to another it missed by 0.29 eV, or 23% of the changes' mean size. That met our own marks. On the molecules by which we chose the PAW files, r²SCAN's shifts differed on average from those of all-electron PySCF, whose whole core relaxes, by 0.03 eV for O (2%; 8 molecules; 0.05 eV in the final-state part alone), 0.05 eV for C (1%; 10 molecules; 0.03 eV in the final-state part alone) and 0.34 eV for Ru (5%; 3 molecules; 0.07 eV in the final-state part alone). In tests on Al, Cu or Ru, a line moved by 0.02 eV on average and 0.07 at most with the holes twice as far apart, at the same coverage (6 holes, in PBEsol); by 0.01 eV on average and 0.02 at most with a finer k-mesh (6 holes, in PBEsol); by 0.04 eV on average and 0.14 at most with a cutoff of 600 eV and exact projectors (6 holes, in r²SCAN). At the top of a tall species the holes' distance moved one by 0.11 eV. No thicker slab of a metal was tested. No shift of a surface species from a free molecule was checked against measurements, and such a one also has the error of the face's vacuum level. The lines are for this coverage, and include the field of the species in the other cells. In three PBEsol tests outside metals, a quarter of the coverage moved a line by 0.14 to 0.37 eV, or 14 to 27% of the species' change to the vacuum level. A line also depends on its structure: bonds 0.02 Å shorter moved one molecule's Hf 4f by 0.22 eV.", "substrate": {"about": "Its own lines are of a hole in a supercell of 96 atoms of the bulk crystal, at the slab's calculated lattice. The scales' crystals have lattices of their own, so even a pure metal's line can differ a little from the one that sets its scale.", "binding_energy_eV": {"Ru 3d5/2": {"r²SCAN": 279.99, "RPBE": 280.0, "PBEsol": 279.99}}, "clean_face's_work_function_eV": {"r²SCAN": 5.21, "RPBE": 5.02, "PBEsol": 5.3}, "work_function_with_the_species_in_r²SCAN_eV": 5.14}, "lines": [{"line": "O 1s", "atom": "O1", "which_is": "O in HCHO, bonded to C, and to 2 Ru of the surface", "atoms_like_it_with_itself": 1, "bond_lengths_ang": {"C": [1.41], "surface Ru": [2.1, 2.11]}, "height_over_the_clean_face's_outermost_heavy_atom_ang": 0.6, "binding_energy_eV": {"r²SCAN": 530.5, "RPBE": 530.62, "PBEsol": 530.82}, "shifts": [{"from": "free HCHO's O bonded to C", "eV": {"r²SCAN": -3.73, "RPBE": -3.82, "PBEsol": -3.49}, "initial-state_part_in_r²SCAN_eV": 1.32, "final-state_part_in_r²SCAN_eV": -5.05}], "in_r²SCAN": {"bader_charge_without_and_with_the_hole_e": [-0.96, -0.68], "species'_gain_of_bader_electrons_with_the_hole": 0.77, "correction_for_the_hole's_images_already_included_eV": 0.0}}, {"line": "C 1s", "atom": "C2", "which_is": "C in HCHO, bonded to 2 H and O, and to Ru of the surface", "atoms_like_it_with_itself": 1, "bond_lengths_ang": {"H": [1.09, 1.09], "O": [1.41], "surface Ru": [2.13]}, "height_over_the_clean_face's_outermost_heavy_atom_ang": 0.8, "binding_energy_eV": {"r²SCAN": 283.98, "RPBE": 284.08, "PBEsol": 284.16}, "shifts": [{"from": "free HCHO's C bonded to 2 H and O", "eV": {"r²SCAN": -5.45, "RPBE": -5.37, "PBEsol": -5.13}, "initial-state_part_in_r²SCAN_eV": -0.87, "final-state_part_in_r²SCAN_eV": -4.58}], "in_r²SCAN": {"bader_charge_without_and_with_the_hole_e": [0.3, -0.59], "species'_gain_of_bader_electrons_with_the_hole": 0.79, "correction_for_the_hole's_images_already_included_eV": -0.01}}, {"line": "Ru 3d5/2", "atom": "Ru3", "which_is": "surface Ru bonded to 9 Ru, and to C of the species", "atoms_like_it_with_itself": 1, "bond_lengths_ang": {"Ru": "2.58 to 2.71", "species C": [2.13]}, "height_over_the_clean_face's_outermost_heavy_atom_ang": -1.2, "binding_energy_eV": {"r²SCAN": 279.48, "RPBE": 279.52, "PBEsol": 279.53}, "shifts": [{"from": "the substrate's own line", "eV": {"r²SCAN": -0.51, "RPBE": -0.47, "PBEsol": -0.47}, "initial-state_part_in_r²SCAN_eV": -0.5, "final-state_part_in_r²SCAN_eV": -0.01}], "in_r²SCAN": {"bader_charge_without_and_with_the_hole_e": [0.11, -0.22], "correction_for_the_hole's_images_already_included_eV": 0.0}}, {"line": "Ru 3d5/2", "atom": "Ru4", "which_is": "surface Ru bonded to O and 9 Ru, and to O of the species", "atoms_like_it_with_itself": 2, "bond_lengths_ang": {"O": [2.03], "Ru": "2.55 to 2.87", "species O": [2.11]}, "height_over_the_clean_face's_outermost_heavy_atom_ang": -1.1, "binding_energy_eV": {"r²SCAN": 280.29, "RPBE": 280.27, "PBEsol": 280.27}, "shifts": [{"from": "the substrate's own line", "eV": {"r²SCAN": 0.29, "RPBE": 0.27, "PBEsol": 0.28}, "initial-state_part_in_r²SCAN_eV": 0.32, "final-state_part_in_r²SCAN_eV": -0.03}], "in_r²SCAN": {"bader_charge_without_and_with_the_hole_e": [0.41, 0.09], "correction_for_the_hole's_images_already_included_eV": 0.0}}], "agreement_of_the_functionals": {"shifts_whose_sign_they_agree_on": 4, "shifts_whose_sign_they_disagree_on": 0, "their_mean_span": "0.18 eV, or 7% of the shifts' mean size"}, "clean_face's_top_atoms'_binding_energies_in_r²SCAN_eV": ["O bonded to 3 Ru, 0.0 Å deep: 530.12", "Ru bonded to O and 9 Ru, 1.1 Å deep: 280.10", "Ru bonded to 9 Ru, 1.2 Å deep: 279.49", "Ru bonded to 12 Ru, 3.2 Å deep: 280.20"], "structure": {"about": "In Å, with z along the outward normal. The atoms with lines are numbered, and the rest of the species and the slab's nearest atoms follow.", "cell_ang": [[10.788, 0.0, 0.0], [-5.394, 9.343, 0.0], [0.0, 0.0, 19.0]], "atoms": ["O1 0.00 0.00 0.00", "C2 -1.21 -0.69 0.23", "Ru3 -1.85 -1.06 -1.77", "Ru4 -0.42 1.23 -1.66", "H -1.02 -1.62 0.76", "H -1.92 -0.04 0.76", "O -1.91 2.09 -0.58", "Ru 0.85 -0.98 -1.66", "O 0.86 -2.70 -0.58", "Ru -1.85 -2.64 -3.82", "Ru -0.48 -0.28 -3.81", "Ru -3.22 -0.28 -3.82", "Ru 2.16 1.26 -1.75", "Ru 0.83 2.03 -3.80", "Ru -3.12 -3.44 -1.71", "Ru -4.55 -0.98 -1.71", "Ru 0.84 3.61 -1.80", "Ru -0.58 -3.46 -1.73", "Ru -3.29 1.23 -1.73", "Ru -1.85 2.05 -3.85", "Ru -1.86 3.70 -1.71", "O -4.55 -2.63 -0.58"]}, "run_times": ["the ground state of a slab in VASP, in PBEsol and then RPBE and then r²SCAN (72 atoms): 1,496 s on 16 vCPUs (AMD EPYC).", "a core hole of a slab in VASP, in PBEsol and then RPBE and then r²SCAN, 4 runs (72 atoms): 1,272 to 2,139 s each on 16 vCPUs (AMD EPYC, Intel Xeon)."]}